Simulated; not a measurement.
{"formula": "Pu7SbBr12", "space_group": "R-3", "property": "magnetic ground state among collinear orders", "method": {"name": "r²SCAN+U (U = 1 eV on Pu)", "program": "dft", "known_error": "Our tests don't give its error for the magnetic order of a compound of Np or Pu, and it can choose the wrong order, or give one to a crystal that really has none."}, "notes": ["The moments are spins alone, and a site's is that within a sphere whose radius is about 0.4 of its atom's shortest bond.", "A label such as Pu1 counts that element's sites, in the structure's order.", "The values with spin–orbit coupling rest on a further run, with no atom moved and the spins started along c. All the others leave it out. A small change in an actinide's spin doesn't show that the coupling matters little.", "The polarisation is averaged over about 0.1 eV.", "The moments on plutonium are the spins alone, without the orbital moment, which opposes the spin and is usually as large or larger. The real moments on plutonium, and their order, may be quite different, and in many such metals they vanish. With five 5f electrons plutonium's real moment is about 1 μB at most, and with six it is zero, so a larger spin here doesn't mean a larger real moment."], "caution": "Some of these results are doubtful; see the notes after them.", "values": {"magnetic_order": "ferromagnetic", "kind_of_order_is_decided_in_this_method": true, "net_moment_μB_per_formula_unit": 41.0, "magnetisation_T": 0.62, "site_moments_μB": {"Pu1": 5.53, "Pu2": 5.45, "Sb": -0.13, "Br2": -0.03}, "spin_polarisation_at_fermi_level_percent": 100, "whole_band_gap_of_the_insulating_spin_eV": 3.11, "with_spin_orbit": {"sizes_of_spin_moments_μB": {"Pu": 5.29}, "net_spin_moment_μB_per_formula_unit": 40.08}, "without_it_on_the_same_k_points": {"sizes_of_spin_moments_μB": {"Pu": 5.46}, "net_spin_moment_μB_per_formula_unit": 41.0}, "list_of_orders": [{"order": "parallel spins", "energy_meV_per_magnetic_atom": 0}, {"order": "spins opposed in all of the Pu1–Pu2 pairs at 4.38 Å, none of the Pu2–Pu2 pairs at 4.43 Å and none at 6.05 Å", "energy_meV_per_magnetic_atom": 13.9}, {"order": "spins opposed in half of the Pu1–Pu2 pairs at 4.38 Å, none of the Pu2–Pu2 pairs at 4.43 Å and all at 6.05 Å", "energy_meV_per_magnetic_atom": 15.6}]}, "structure": {"cell": {"a": 15.776, "c": 10.723}, "sites": [["Pu", "3a", 0, 0, 0], ["Pu", "18f", 0.0418, 0.1793, 0.3315], ["Sb", "3b", 0, 0, 0.5], ["Br", "18f", 0.0292, 0.5831, 0.1587], ["Br", "18f", 0.0405, 0.1693, 0.8313]], "relaxed_in": "r²SCAN+U (U = 1 eV on Pu)", "starting_structure": "a calculated one from the Alexandria database"}, "ground_state": {"method": "r²SCAN+U", "program": "dft", "energy_above_hull_meV_per_atom": 0}, "notes_on_the_results": {"notes": ["By their coarse meshes of k-points, the list's energies can be several meV off.", "The pairs that Br bridges at over 140° are Pu–Br–Pu at 6.05 Å (171°).", "This is the lowest state found from ten collinear starts. The list's distances and energies, per Pu, are from rougher runs with fewer k-points, on the structure relaxed from parallel spins. With the two compared states relaxed and with the full k-points, the best other state lies 13.4 meV per Pu higher. The list leaves out further states, from +16.5 up.", "The electrons with a U may settle in several states, and this is the lowest that a search found in this cell.", "It is a half-metal, with its gap in the minority spin.", "The crystal comes out as a metal with its U, which suits insulators: a U favours moments, and an order of charges or orbitals that would open a gap can be missed.", "Spin–orbit coupling takes the ground state's density of states at the Fermi level from 0.32 to 0.77 per eV per atom. So large a change may come from a sharp peak, and is then unreliable."]}}